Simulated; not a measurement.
{"formula": "GaAlN2", "space_group": "I-42d", "property": "electric field gradients and quadrupole couplings", "method": {"name": "r²SCAN", "program": "dft", "known_error": "In our tests on 74 crystals, 83 quadrupole couplings of various elements lay typically 10% from the measured ones, and within 25% four times in five, though small ones can be far off."}, "notes": ["The gradients are for atoms at rest. Vzz is the tensor's principal value of largest size. A coupling is the size of eQVzz/h, for the isotope's tabulated quadrupole moment Q (Stone, IAEA, INDC(NDS)-0833, 2021).", "The remaining notes are on the crystal's structure and ground state.", "The gap in r²SCAN is typically 20 to 30% too narrow, by our tests."], "caution": "Some of these results are doubtful; see the notes after them.", "structure": {"cell": {"a": 4.432, "c": 8.871}, "sites": [["Ga", "4a", 0, 0, 0], ["Al", "4b", 0, 0, 0.5], ["N", "8d", 0.2626, 0.25, 0.125]], "relaxed_in": "r²SCAN", "starting_structure": "a calculated one from the Alexandria database"}, "values": {"sites": {"Ga": {"Vzz_1e21_V_per_m2": 0.54, "asymmetry": 0.0, "isotope": "69Ga", "quadrupole_coupling_size_MHz": 2.22, "highest_NQR_line_MHz": 1.11}, "Al": {"Vzz_1e21_V_per_m2": -0.21, "asymmetry": 0.0, "Vzz_axis": "along c", "isotope": "27Al", "quadrupole_coupling_size_MHz": 0.758, "highest_NQR_line_MHz": 0.227}, "N": {"Vzz_1e21_V_per_m2": -2.09, "asymmetry": 0.81, "isotope": "14N", "quadrupole_coupling_size_MHz": 1.03, "highest_NQR_line_MHz": 0.982}}}, "ground_state": {"method": "r²SCAN", "program": "dft", "energy_above_hull_meV_per_atom": 14, "magnetic_order": "none"}, "notes_on_the_results": {"notes": ["By Löwdin's projections, Al's p orbital along the axis of Vzz holds 0.45 electrons, and the two across it 0.44 each on average. These counts move charge from anions to cations, so they compare only between sites with like neighbours, and to about 0.03 electron. In our tests an imbalance of under 0.2 electron followed the gradient poorly.", "Where the asymmetry is near 1, Vzz's sign and axis say little.", "The remaining notes are on the crystal's structure and ground state.", "Another structure of this formula, one from the Materials Project in space group P3m1, lies 6 meV per atom below the crystal."]}, "run_times": {"this_property": ["r²SCAN single point with electric field gradients (8 atoms, 432 k-points): 7 s on 4 vCPUs (AMD EPYC).", "r²SCAN single point (8 atoms, 432 k-points): 9 s on 4 vCPUs (AMD EPYC).", "Together these used 64 vCPU-seconds."]}}